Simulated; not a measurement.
{"formula": "CaHfV2O8", "space_group": "I-4m2", "property": "dielectric response", "method": {"name": "r²SCAN perturbation theory, at 0 K", "program": "dft", "known_error": "In our tests against measurements, in r²SCAN, electronic permittivities under 5, in transition metals' compounds, were typically 10% off (4 crystals), and static ones under 20 were 4% off (85, mostly measured at room temperature)."}, "notes": ["The indices and the reflectance, at normal incidence, hold well below the gap and above the vibrations, and the polarisability is by Clausius and Mossotti's relation. A single permittivity is a mean over directions, and the single index and the reflectance follow from the mean electronic permittivity. The principal indices are listed lowest first, and the birefringence is their spread.", "Tensors have x along a and y in the plane of a and b, and a Born tensor is that of the atom at its site's listed position, with a row for each direction of the field. An element's sites are numbered in the structure's order.", "The listed frequencies are harmonic, at Γ and transverse, with each degenerate set given once. Stability away from Γ wasn't calculated.", "The static permittivity is for a cell that keeps its shape, so it leaves out any part from a piezoelectric strain.", "The values leave out spin–orbit coupling.", "The remaining notes are on the crystal's structure and ground state.", "In our tests on thirteen oxides of pentavalent V, the gap in r²SCAN was from 13% narrower than the measured one to 30% wider, and more often wider."], "values": {"static_permittivity": 14.7, "electronic_permittivity": 4.31, "ionic_permittivity": 10.4, "refractive_index": 2.07, "principal_refractive_indices": [2.003, 2.003, 2.212], "birefringence": 0.21, "reflectance_below_the_gap": 0.122, "electronic_polarisability_Å3_per_formula_unit": 18.7, "static_permittivity_tensor": [[11.8, 0, 0], [0, 11.8, 0], [0, 0, 20.5]], "electronic_permittivity_tensor": [[4.01, 0, 0], [0, 4.01, 0], [0, 0, 4.89]], "born_charges_e": [{"site": "Ca", "mean": 2.68, "tensor": [[2.65, 0, 0], [0, 2.65, 0], [0, 0, 2.73]]}, {"site": "Hf", "mean": 6.17, "tensor": [[5.71, 0, 0], [0, 5.71, 0], [0, 0, 7.08]]}, {"site": "V1", "mean": 4.2, "tensor": [[4.29, 0, 0], [0, 4.29, 0], [0, 0, 4.01]]}, {"site": "V2", "mean": 3.86, "tensor": [[2.85, 0, 0], [0, 2.85, 0], [0, 0, 5.88]]}, {"site": "O1", "mean": -2.22, "tensor": [[-3.87, 0, -1.59], [0, -0.78, 0], [-1.36, 0, -2.0]]}, {"site": "O2", "mean": -2.01, "tensor": [[-2.22, 0, -0.83], [0, -0.88, 0], [-0.95, 0, -2.92]]}], "infrared_active_frequencies_cm-1": [138, 150, 164, 191, 231, 243, 307, 308, 334, 412, 427, 509, 775, 784, 857, 863], "permittivity_that_each_adds": [0.96, 2.35, 0.07, 2.06, 1.98, 0.72, 0.23, 0.19, 0.02, 0.0, 0.0, 0.09, 1.17, 0.31, 0.01, 0.25], "other_optical_frequencies_cm-1": [90, 206, 264, 370, 381, 477, 899, 925], "highest_polar_longitudinal_frequency_cm-1": 981}, "structure": {"cell": {"a": 6.985, "c": 6.128}, "sites": [["Ca", "2a", 0, 0, 0], ["Hf", "2c", 0, 0.5, 0.25], ["V", "2b", 0, 0, 0.5], ["V", "2d", 0, 0.5, 0.75], ["O", "8i", 0.1978, 0, 0.6646], ["O", "8i", 0.3219, 0, 0.06]], "relaxed_in": "r²SCAN", "starting_structure": "a calculated one from the Alexandria database"}, "ground_state": {"method": "r²SCAN", "program": "dft", "energy_above_hull_meV_per_atom": 5, "magnetic_order": "none"}, "notes_on_the_results": {"notes": ["Of the 10.4 that the ions add to the mean permittivity, 2.35 comes from the vibration at 150 cm⁻¹ (kinetic energy 54% Hf, 18% O and 18% Ca), 2.06 from that at 191 cm⁻¹ (50% O, 26% V, 13% Ca and 11% Hf) and 1.98 from that at 231 cm⁻¹ (41% O, 35% Ca and 20% V). The lowest vibration that adds 0.1 or more is at 138 cm⁻¹ (42% Hf, 25% V, 18% Ca and 16% O), and adds 0.96. The polar vibrations' mean frequency, weighted by what each adds and taken over inverse squares, is 196 cm⁻¹.", "The lowest optical vibration's kinetic energy is 100% O, and the highest one's 100% O."]}, "run_times": {"this_property": ["r²SCAN DFPT Γ-point phonons, permittivity and Born charges with their ground state (12 atoms, 5×5×5 k-mesh, further k-points of its own for the field's response): 34 s on 16 vCPUs (Intel Xeon)."]}}